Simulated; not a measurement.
{"formula": "BaSrTaN3", "space_group": "C2/c", "property": "elastic stiffness", "method": {"name": "r²SCAN, from the stresses under strains of about 1% with the atoms relaxed, at 0 K", "program": "dft", "known_error": "In our tests of r²SCAN on semiconductors and insulators without moments, the bulk modulus was typically 6% from the measured one (167 crystals), and the shear modulus 4%, mostly too high (57)."}, "notes": ["The constants are the independent ones, in Voigt's notation, with x along a and y in the plane of a and b.", "The values leave out spin–orbit coupling.", "The remaining notes are on the crystal's structure and ground state.", "The gap in r²SCAN is typically 20 to 30% too narrow, by our tests."], "structure": {"cell": {"a": 6.156, "b": 12.045, "c": 5.786, "beta": 101.03}, "sites": [["Ba", "4e", 0, 0.2472, 0.25], ["Sr", "4e", 0, 0.5787, 0.25], ["Ta", "4e", 0, 0.9491, 0.25], ["N", "4e", 0, 0.7885, 0.25], ["N", "8f", 0.2099, 0.0374, 0.4932]], "relaxed_in": "r²SCAN", "starting_structure": "a calculated one from the Alexandria database"}, "values": {"bulk_modulus_GPa": null, "shear_modulus_GPa": null, "young_modulus_GPa": null, "poisson_ratio": null, "elastically_stable": false, "elastic_constants_GPa": {"C11": 187, "C12": 62.7, "C13": 41.3, "C22": 172, "C23": 66.9, "C33": 220, "C44": 23.0, "C55": 50.4, "C66": 8.2, "C15": -23.5, "C25": -6.1, "C35": -37.1, "C46": -18.4}, "density_g_per_cm3": 7.07}, "ground_state": {"method": "r²SCAN", "program": "dft", "energy_above_hull_meV_per_atom": 56, "magnetic_order": "none"}, "notes_on_the_results": {"notes": ["The crystal is mechanically unstable, and has no moduli: a strain in the proportions ε₄ = 0.7, ε₆ = 1 lowers its energy."]}, "run_times": {"this_property": ["r²SCAN relaxation in a fixed cell for the elastic constants, 9 runs (12 atoms, 96 k-points): from 6 s (1 step) to 23 s (6 steps) on 16 vCPUs (Intel Xeon), summing to 2.4 min."]}}